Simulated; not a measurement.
{"material": "Ir on ZnSe(110)", "family": "semiconductors under one contact", "design": {"semiconductor": "ZnSe", "face": "(110)", "contact": "Ir"}, "name": "Ir on ZnSe(110)", "semiconductor": "ZnSe", "semiconductor_face": "(110)", "contact": "Ir", "contact_structure": "fcc", "contact_space_group": "Fm-3m", "spin": "none, so any magnetic order is left out", "terminating_element": null, "segregated_element": null, "method": "Periodic cells of alternating semiconductor and contact, each with two interfaces and its own orientation of the contact, which takes the strain. The learned potential PET-MAD chose each cell's endings and arrangement. Our DFT code then relaxed all but the semiconductor's middle in r²SCAN (PAW, 480 eV). A barrier joins r²SCAN's Fermi level to the bulk's HSE06 band edges through the electrostatic potential in that middle, with spin–orbit coupling in the valence edge. It and the interface energy are means of the cell's two interfaces. The interface energy is against the bulk semiconductor and the strained contact, whose strain energy is the learned potential's, at the chemical potentials given, which are in the middle of any range that is left free, and against the pure element for any added atoms. That with no reservoir has each cell at the potentials that favour it least, of those that the two crystals allow. A relaxation has settled once its forces are under 0.12 eV/Å and the next step promises under 0.03 eV, or once they are under 0.35 eV/Å and two steps have gained under 0.03 eV.", "check_against_measurements": {"summary": "The calculated electron barriers were compared with 84 published values, for cleanly laid metals and a few silicides on 16 semiconductors, and their difference between two semiconductors under one contact was 0.42 eV off (root mean square), or 0.38 eV without two partly finished cases. Diamond, SiC, GaN and ZnO were then set aside, as their barriers had been 0.6 to 1.2 eV off in separate checks of changing the contact, and on the other eleven it was 0.30 eV off, against 0.58 eV for predicting none, with barriers that were 0.16 eV too low on average, and nearly 0.4 eV on ZnS, ZnTe and CdTe. The difference between two contacts on one III–V crystal was worse than predicting none, and so was that between two nitrides or other such compounds on Si or Ge. On Ge, counting a later comparison, six of the seven contacts that were calculated under 0.35 eV measure 0.49 to 0.60. The ordered alloys, InAs, GaSb, AlSb, AlP, BP, BAs, BeTe, CdSe, the polar faces of CdS, compound contacts on any of these but Si and Ge, hole barriers, interface energies and the effect of changing the face are unchecked.", "properties": {"electron barrier": {"bar": "missed, with an error in a change of 0.42 eV, against a bar of 0.40 and 1.50 for predicting no change, once two partly finished cases are counted", "least_change_taken_as_resolved": "0.45 eV"}}, "failed": {"a barrier's change between two contacts on one III–V crystal": "an error in a change of 0.22 eV, against a bar of 0.40 and 0.17 for predicting no change", "a barrier's change between two nitrides or other such compounds on Si or Ge": "an error in a change of 0.36 eV, against a bar of 0.40 and 0.26 for predicting no change"}}, "notes": ["every interface is clean and at 0 K; the search lets the outer 3 to 4 Å of each crystal mix, which for a reactive metal can take up most or all of the contact, as that may be only 11 Å thick", "the search is short and can miss the lowest arrangement, and the barriers have no image lowering or band bending", "the k-mesh is shifted to leave out the zone's centre, so states at a band's very edge aren't sampled; a negative barrier means that the Fermi level lies in the band, and its size is rough", "VASP supplied the band edges' small steps from the k-mesh to the true extrema, and the spin–orbit shift"], "electron_barrier_eV": 0.74, "hole_barrier_eV": 1.56, "hse06_band_gap_eV": 2.29, "interface_energy_J_per_m2": 1.77, "interface_energy_with_no_reservoir_J_per_m2": 1.79, "values_are": "means over the cells", "cells_without_a_result": 0, "barrier_standard_error_eV": 0.09, "barrier_standard_error_is": "from these cells' scatter", "chemical_potentials_against_the_elements_eV": {"Zn": -0.85, "Se": -0.85, "Ir": 0.0}, "cells": [{"contact_face": "(100)", "contact_strains_percent": [4.2, -1.7], "area_angstrom2": 45.4, "formula": "Ir40Se28Zn28", "electron_barrier_eV": 0.62, "hole_barrier_eV": 1.67, "interface_energy_J_per_m2": 1.74, "k_mesh": [6, 4, 1], "largest_force_eV_per_angstrom": 0.037, "relaxation_settled": true, "thickest_mixed_layer_angstrom": 0.1, "contact_atoms": 40, "contact_atoms_over_3.6_angstrom_from_the_semiconductors": 24, "structure_from_the_learned_potential": {"lattice_angstrom": [[0.0, 5.667, 0.0], [-8.015, 0.0, 0.0], [-2.008, -0.023, 41.472]], "species": ["Ir", "Ir", "Ir", "Ir", "Ir", "Ir", "Ir", "Ir", "Ir", "Ir", "Zn", "Ir", "Zn", "Se", "Se", "Se", "Se", "Zn", "Zn", "Se", "Se", "Zn", "Zn", "Zn", "Zn", "Se", "Se", "Se", "Se", "Zn", "Zn", "Se", "Se", "Zn", "Zn", "Se", "Se", "Zn", "Zn", "Se", "Se", "Zn", "Zn", "Se", "Se", "Zn", "Zn", "Se", "Se", "Zn", "Zn", "Se", "Se", "Zn", "Zn", "Se", "Se", "Zn", "Zn", "Zn", "Zn", "Se", "Se", "Se", "Se", "Zn", "Ir", "Zn", "Ir", "Ir", "Ir", "Ir", "Ir", "Ir", "Ir", "Ir", "Ir", "Ir", "Ir", "Ir", "Ir", "Ir", "Ir", "Ir", "Ir", "Ir", "Ir", "Ir", "Ir", "Ir", "Ir", "Ir", "Ir", "Ir", "Ir", "Ir"], "cartesian_positions_angstrom": [[-6.722, 1.703, -17.999], [-1.303, 1.703, -17.997], [-6.687, 4.539, -17.955], [-1.337, 4.539, -17.951], [-4.012, 1.706, -17.889], [-4.012, 4.542, -17.786], [-2.543, 3.11, -16.029], [-2.546, 0.289, -16.025], [-5.482, 3.11, -16.03], [-5.478, 0.287, -16.026], [-0.0, 4.516, -15.701], [-0.003, 1.689, -15.628], [-4.014, 4.563, -14.416], [-1.908, 1.7, -14.119], [-6.111, 1.699, -14.119], [-0.001, 4.396, -12.205], [-4.006, 4.258, -12.012], [-1.916, 3.012, -11.796], [-6.096, 3.016, -11.793], [-1.978, 1.414, -10.0], [-6.037, 1.415, -10.0], [-0.0, 5.612, -10.088], [-4.007, 5.726, -10.02], [-1.998, 2.846, -7.994], [-6.014, 2.846, -7.994], [-4.007, 4.265, -8.039], [0.0, 4.261, -8.032], [-6.011, 1.417, -6.011], [-2.004, 1.417, -6.011], [-4.007, 0.0, -6.011], [0.0, 0.0, -6.011], [-4.007, 4.25, -4.007], [0.0, 4.25, -4.007], [-2.004, 2.834, -4.007], [-6.011, 2.834, -4.007], [-2.004, 1.417, -2.004], [-6.011, 1.417, -2.004], [0.0, 0.0, -2.004], [-4.007, 0.0, -2.004], [0.0, 4.25, 0.0], [-4.007, 4.25, 0.0], [-6.011, 2.834, 0.0], [-2.004, 2.834, 0.0], [-6.011, 1.417, 2.004], [-2.004, 1.417, 2.004], [-4.007, 0.0, 2.004], [0.0, 0.0, 2.004], [-4.007, 4.25, 4.007], [0.0, 4.25, 4.007], [-2.004, 2.834, 4.007], [-6.011, 2.834, 4.007], [-2.004, 1.417, 6.011], [-6.011, 1.417, 6.011], [0.0, 0.0, 6.011], [-4.007, 0.0, 6.011], [-0.024, 4.222, 7.994], [-3.985, 4.223, 7.995], [-6.011, 2.868, 8.002], [-2.005, 2.754, 8.072], [-0.081, 5.822, 9.788], [-3.922, 5.817, 9.793], [-6.009, 1.4, 10.0], [-2.003, 1.535, 10.189], [-0.104, 4.51, 12.115], [-3.916, 4.512, 12.115], [-6.018, 1.706, 12.404], [-2.009, 4.505, 13.622], [-2.001, 1.688, 13.702], [-7.483, 3.094, 14.018], [-4.555, 3.096, 14.019], [-7.481, 0.253, 14.023], [-4.554, 0.254, 14.022], [-6.019, 1.685, 15.784], [-6.018, 4.514, 15.882], [-3.346, 1.679, 15.944], [-0.676, 1.679, 15.95], [-3.31, 4.512, 15.988], [-0.711, 4.512, 15.99], [-2.013, 3.076, 17.834], [-7.338, 3.1, 17.805], [-4.7, 3.1, 17.804], [-2.013, 0.285, 17.833], [-7.336, 0.262, 17.803], [-4.701, 0.262, 17.802], [-0.666, 1.679, 19.722], [-6.02, 1.682, 19.749], [-3.359, 1.68, 19.722], [-0.667, 4.513, 19.742], [-6.02, 4.516, 19.716], [-3.358, 4.514, 19.742], [-7.338, 0.267, 21.66], [-4.7, 0.269, 21.661], [-2.013, 0.244, 21.628], [-7.338, 3.098, 21.662], [-4.702, 3.098, 21.663], [-2.014, 3.119, 21.629]]}, "structure_relaxed_in_r2scan": {"lattice_angstrom": [[0.0, 5.667, 0.0], [-8.015, 0.0, 0.0], [-2.01, -0.026, 41.359]], "species": ["Ir", "Ir", "Ir", "Ir", "Ir", "Ir", "Ir", "Ir", "Ir", "Ir", "Zn", "Ir", "Zn", "Se", "Se", "Se", "Se", "Zn", "Zn", "Se", "Se", "Zn", "Zn", "Zn", "Zn", "Se", "Se", "Se", "Se", "Zn", "Zn", "Se", "Se", "Zn", "Zn", "Se", "Se", "Zn", "Zn", "Se", "Se", "Zn", "Zn", "Se", "Se", "Zn", "Zn", "Se", "Se", "Zn", "Zn", "Se", "Se", "Zn", "Zn", "Se", "Se", "Zn", "Zn", "Zn", "Zn", "Se", "Se", "Se", "Se", "Zn", "Ir", "Zn", "Ir", "Ir", "Ir", "Ir", "Ir", "Ir", "Ir", "Ir", "Ir", "Ir", "Ir", "Ir", "Ir", "Ir", "Ir", "Ir", "Ir", "Ir", "Ir", "Ir", "Ir", "Ir", "Ir", "Ir", "Ir", "Ir", "Ir", "Ir"], "cartesian_positions_angstrom": [[-6.722, 1.713, -17.972], [-1.298, 1.713, -17.971], [-6.67, 4.554, -17.908], [-1.35, 4.554, -17.908], [-4.01, 1.716, -17.892], [-4.01, 4.558, -17.721], [-2.558, 3.119, -16.018], [-2.557, 0.305, -16.006], [-5.461, 3.119, -16.018], [-5.463, 0.305, -16.006], [-0.003, 4.539, -15.662], [-0.002, 1.723, -15.594], [-4.01, 4.566, -14.408], [-1.918, 1.724, -14.128], [-6.101, 1.724, -14.128], [-0.001, 4.378, -12.205], [-4.008, 4.244, -11.992], [-1.921, 2.997, -11.81], [-6.095, 2.997, -11.809], [-1.974, 1.402, -9.997], [-6.041, 1.402, -9.996], [-0.0, 5.592, -10.104], [-4.008, 5.727, -10.026], [-1.999, 2.843, -8.003], [-6.016, 2.843, -8.002], [-4.007, 4.261, -8.033], [-0.0, 4.257, -8.026], [-6.011, 1.417, -6.011], [-2.004, 1.417, -6.011], [-4.007, 0.0, -6.011], [0.0, 0.0, -6.011], [-4.007, 4.25, -4.007], [0.0, 4.25, -4.007], [-2.004, 2.834, -4.007], [-6.011, 2.834, -4.007], [-2.004, 1.417, -2.004], [-6.011, 1.417, -2.004], [0.0, 0.0, -2.004], [-4.007, 0.0, -2.004], [0.0, 4.25, 0.0], [-4.007, 4.25, 0.0], [-6.011, 2.834, 0.0], [-2.004, 2.834, 0.0], [-6.011, 1.417, 2.004], [-2.004, 1.417, 2.004], [-4.007, 0.0, 2.004], [0.0, 0.0, 2.004], [-4.007, 4.25, 4.007], [0.0, 4.25, 4.007], [-2.004, 2.834, 4.007], [-6.011, 2.834, 4.007], [-2.004, 1.417, 6.011], [-6.011, 1.417, 6.011], [0.0, 0.0, 6.011], [-4.007, 0.0, 6.011], [-0.028, 4.22, 7.999], [-3.982, 4.221, 7.999], [-6.012, 2.87, 8.019], [-2.005, 2.741, 8.095], [-0.084, 5.811, 9.818], [-3.928, 5.811, 9.819], [-6.014, 1.395, 9.998], [-2.006, 1.528, 10.199], [-0.096, 4.537, 12.144], [-3.928, 4.537, 12.145], [-6.019, 1.709, 12.422], [-2.012, 4.537, 13.612], [-2.012, 1.692, 13.683], [-7.473, 3.115, 14.022], [-4.565, 3.115, 14.022], [-7.47, 0.262, 14.036], [-4.568, 0.262, 14.036], [-6.019, 1.702, 15.739], [-6.02, 4.526, 15.911], [-3.36, 1.696, 15.927], [-0.664, 1.696, 15.927], [-3.307, 4.522, 15.99], [-0.717, 4.522, 15.989], [-2.012, 3.048, 17.794], [-7.342, 3.115, 17.778], [-4.697, 3.115, 17.778], [-2.012, 0.335, 17.788], [-7.341, 0.269, 17.772], [-4.698, 0.269, 17.772], [-0.663, 1.69, 19.68], [-6.02, 1.69, 19.68], [-3.361, 1.69, 19.68], [-0.664, 4.523, 19.698], [-6.02, 4.524, 19.699], [-3.361, 4.523, 19.698], [-7.342, 0.28, 21.6], [-4.697, 0.28, 21.6], [-2.012, 0.214, 21.584], [-7.341, 3.102, 21.606], [-4.698, 3.102, 21.606], [-2.012, 3.168, 21.59]]}}, {"contact_face": "(110)", "contact_strains_percent": [-1.7, -1.7], "area_angstrom2": 90.8, "formula": "Ir79Se56Zn57", "electron_barrier_eV": 0.98, "hole_barrier_eV": 1.31, "interface_energy_J_per_m2": 1.97, "rough_electron_barriers_at_the_semiconductors_upper_and_lower_faces_from_the_field_in_its_middle_eV": [1.07, 0.89], "k_mesh": [4, 2, 1], "largest_force_eV_per_angstrom": 0.108, "relaxation_settled": true, "thickest_mixed_layer_angstrom": 0.1, "contact_atoms": 79, "contact_atoms_over_3.6_angstrom_from_the_semiconductors": 44, "structure_from_the_learned_potential": {"lattice_angstrom": [[8.015, 0.0, 0.0], [0.0, 11.334, 0.0], [0.835, 5.29, 40.649]], "species": ["Ir", "Ir", "Ir", "Ir", "Ir", "Ir", "Ir", "Ir", "Ir", "Ir", "Ir", "Ir", "Ir", "Ir", "Ir", "Ir", "Ir", "Ir", "Ir", "Ir", "Ir", "Ir", "Ir", "Ir", "Ir", "Zn", "Ir", "Zn", "Zn", "Zn", "Se", "Se", "Zn", "Se", "Se", "Se", "Zn", "Se", "Zn", "Se", "Se", "Zn", "Zn", "Se", "Se", "Zn", "Se", "Zn", "Zn", "Se", "Zn", "Zn", "Zn", "Zn", "Zn", "Se", "Se", "Se", "Se", "Se", "Se", "Se", "Se", "Zn", "Zn", "Zn", "Zn", "Se", "Se", "Se", "Se", "Zn", "Zn", "Zn", "Zn", "Se", "Se", "Se", "Se", "Zn", "Zn", "Zn", "Zn", "Se", "Se", "Se", "Se", "Zn", "Zn", "Zn", "Zn", "Se", "Se", "Se", "Se", "Zn", "Zn", "Zn", "Zn", "Se", "Se", "Se", "Se", "Zn", "Zn", "Zn", "Zn", "Se", "Se", "Se", "Se", "Zn", "Zn", "Zn", "Zn", "Se", "Se", "Se", "Se", "Zn", "Zn", "Zn", "Zn", "Zn", "Zn", "Se", "Zn", "Zn", "Se", "Se", "Se", "Se", "Se", "Se", "Se", "Zn", "Zn", "Zn", "Zn", "Ir", "Ir", "Ir", "Ir", "Ir", "Ir", "Ir", "Ir", "Ir", "Ir", "Ir", "Ir", "Ir", "Ir", "Ir", "Ir", "Ir", "Ir", "Ir", "Ir", "Ir", "Ir", "Ir", "Ir", "Ir", "Ir", "Ir", "Ir", "Ir", "Ir", "Ir", "Ir", "Ir", "Ir", "Ir", "Ir", "Ir", "Ir", "Ir", "Ir", "Ir", "Ir", "Ir", "Ir", "Ir", "Ir", "Ir", "Ir", "Ir", "Ir", "Ir", "Ir", "Ir"], "cartesian_positions_angstrom": [[3.288, 4.203, -18.675], [5.066, 10.485, -18.649], [6.846, 5.455, -18.623], [0.623, 0.429, -18.642], [7.738, 2.955, -18.638], [4.175, 1.669, -18.636], [5.966, 7.971, -18.635], [2.401, 6.734, -18.605], [1.54, 9.249, -18.608], [6.388, 1.045, -17.302], [0.157, 7.339, -17.293], [1.964, 2.323, -17.287], [5.495, 3.559, -17.265], [4.623, 6.078, -17.245], [1.039, 4.824, -17.249], [7.35, 9.882, -17.243], [2.845, 11.129, -17.198], [3.768, 8.601, -17.201], [3.302, 4.178, -16.005], [5.123, 10.466, -15.979], [5.994, 7.992, -15.954], [7.675, 2.958, -15.945], [0.666, 0.478, -15.907], [2.387, 6.657, -15.896], [1.513, 9.234, -15.888], [6.817, 5.414, -15.858], [4.188, 1.681, -15.818], [1.117, 4.571, -14.562], [7.277, 10.057, -14.528], [3.248, 10.435, -14.319], [6.172, 1.864, -14.296], [2.266, 1.371, -14.137], [3.896, 5.627, -14.016], [1.396, 7.717, -13.991], [5.959, 6.879, -13.8], [0.169, 4.308, -12.165], [6.103, 2.998, -12.094], [7.891, 9.974, -12.049], [2.042, 2.776, -11.964], [4.023, 9.912, -12.011], [3.995, 4.251, -11.987], [5.994, 8.461, -11.859], [1.968, 8.678, -11.77], [5.988, 1.517, -10.104], [1.98, 1.366, -10.012], [0.061, 5.632, -10.061], [2.018, 7.084, -9.968], [7.925, 11.382, -10.037], [4.027, 11.37, -10.038], [6.038, 7.004, -9.943], [4.009, 5.649, -9.972], [1.992, 2.816, -8.014], [6.012, 2.831, -8.018], [6.024, 8.501, -7.994], [2.009, 8.532, -7.983], [8.006, 9.94, -8.041], [8.019, 4.243, -8.036], [4.028, 9.934, -8.036], [3.994, 4.227, -7.994], [6.011, 7.084, -6.011], [6.011, 1.417, -6.011], [2.004, 7.084, -6.011], [2.004, 1.417, -6.011], [0.0, 0.0, -6.011], [0.0, 5.667, -6.011], [4.007, 0.0, -6.011], [4.007, 5.667, -6.011], [0.0, 9.918, -4.007], [0.0, 4.25, -4.007], [4.007, 9.918, -4.007], [4.007, 4.25, -4.007], [2.004, 2.834, -4.007], [2.004, 8.501, -4.007], [6.011, 2.834, -4.007], [6.011, 8.501, -4.007], [2.004, 1.417, -2.004], [2.004, 7.084, -2.004], [6.011, 1.417, -2.004], [6.011, 7.084, -2.004], [4.007, 5.667, -2.004], [4.007, 0.0, -2.004], [0.0, 5.667, -2.004], [0.0, 0.0, -2.004], [4.007, 4.25, 0.0], [4.007, 9.918, 0.0], [0.0, 4.25, 0.0], [0.0, 9.918, 0.0], [6.011, 8.501, 0.0], [6.011, 2.834, 0.0], [2.004, 8.501, 0.0], [2.004, 2.834, 0.0], [6.011, 7.084, 2.004], [6.011, 1.417, 2.004], [2.004, 7.084, 2.004], [2.004, 1.417, 2.004], [0.0, 0.0, 2.004], [0.0, 5.667, 2.004], [4.007, 0.0, 2.004], [4.007, 5.667, 2.004], [0.0, 9.918, 4.007], [0.0, 4.25, 4.007], [4.007, 9.918, 4.007], [4.007, 4.25, 4.007], [2.004, 2.834, 4.007], [2.004, 8.501, 4.007], [6.011, 2.834, 4.007], [6.011, 8.501, 4.007], [2.004, 1.417, 6.011], [2.004, 7.084, 6.011], [6.011, 1.417, 6.011], [6.011, 7.084, 6.011], [4.007, 5.667, 6.011], [4.007, 0.0, 6.011], [0.0, 5.667, 6.011], [0.0, 0.0, 6.011], [0.014, 9.793, 7.93], [4.028, 9.934, 8.02], [4.013, 4.228, 8.022], [7.975, 4.317, 8.045], [1.951, 2.925, 7.972], [5.979, 8.446, 8.036], [2.081, 8.452, 8.056], [6.021, 2.802, 8.052], [7.961, 11.493, 9.581], [4.092, 0.305, 9.762], [1.914, 1.496, 9.982], [8.01, 5.755, 10.044], [4.01, 5.497, 10.126], [2.1, 7.03, 10.09], [5.943, 7.059, 10.066], [6.096, 1.535, 10.126], [0.052, 9.672, 11.746], [3.345, 10.559, 11.861], [4.142, 3.886, 12.078], [7.948, 4.505, 12.212], [6.049, 8.39, 12.157], [1.159, 1.269, 12.415], [2.723, 7.575, 12.431], [6.722, 1.918, 13.702], [5.92, 4.415, 13.746], [4.155, 9.408, 13.766], [2.402, 3.222, 13.782], [0.532, 8.281, 13.791], [7.69, 10.876, 13.806], [1.408, 5.713, 13.813], [3.268, 0.646, 13.834], [4.995, 6.924, 13.882], [7.246, 6.333, 15.096], [1.025, 1.345, 15.111], [2.759, 7.587, 15.117], [6.332, 8.86, 15.107], [5.484, 11.388, 15.13], [4.552, 2.55, 15.14], [3.686, 5.074, 15.157], [1.898, 10.131, 15.154], [0.117, 3.81, 15.191], [0.557, 8.237, 16.477], [5.916, 4.444, 16.486], [7.683, 10.756, 16.493], [4.124, 9.493, 16.488], [3.237, 0.671, 16.512], [6.795, 1.933, 16.492], [1.456, 5.724, 16.529], [2.346, 3.193, 16.533], [5.02, 6.967, 16.535], [2.783, 7.608, 17.885], [7.242, 6.344, 17.91], [3.694, 5.086, 17.918], [1.892, 10.119, 17.912], [6.352, 8.872, 17.9], [1.007, 1.298, 17.908], [5.448, 11.384, 17.896], [0.126, 3.816, 17.9], [4.58, 2.565, 17.911], [0.557, 8.233, 19.266], [5.014, 6.974, 19.251], [1.457, 5.717, 19.265], [7.686, 10.752, 19.264], [4.122, 9.495, 19.274], [6.805, 1.931, 19.255], [3.232, 0.675, 19.266], [5.912, 4.447, 19.269], [2.347, 3.194, 19.244], [6.34, 8.868, 20.62], [2.785, 7.601, 20.604], [7.242, 6.34, 20.609], [5.466, 11.389, 20.61], [1.893, 10.126, 20.617], [4.572, 2.56, 20.613], [1.028, 1.304, 20.627], [3.677, 5.079, 20.638], [0.134, 3.82, 20.615]]}, "structure_relaxed_in_r2scan": {"lattice_angstrom": [[8.015, 0.0, 0.0], [0.0, 11.334, 0.0], [0.835, 5.289, 40.638]], "species": ["Ir", "Ir", "Ir", "Ir", "Ir", "Ir", "Ir", "Ir", "Ir", "Ir", "Ir", "Ir", "Ir", "Ir", "Ir", "Ir", "Ir", "Ir", "Ir", "Ir", "Ir", "Ir", "Ir", "Ir", "Ir", "Zn", "Ir", "Zn", "Zn", "Zn", "Se", "Se", "Zn", "Se", "Se", "Se", "Zn", "Se", "Zn", "Se", "Se", "Zn", "Zn", "Se", "Se", "Zn", "Se", "Zn", "Zn", "Se", "Zn", "Zn", "Zn", "Zn", "Zn", "Se", "Se", "Se", "Se", "Se", "Se", "Se", "Se", "Zn", "Zn", "Zn", "Zn", "Se", "Se", "Se", "Se", "Zn", "Zn", "Zn", "Zn", "Se", "Se", "Se", "Se", "Zn", "Zn", "Zn", "Zn", "Se", "Se", "Se", "Se", "Zn", "Zn", "Zn", "Zn", "Se", "Se", "Se", "Se", "Zn", "Zn", "Zn", "Zn", "Se", "Se", "Se", "Se", "Zn", "Zn", "Zn", "Zn", "Se", "Se", "Se", "Se", "Zn", "Zn", "Zn", "Zn", "Se", "Se", "Se", "Se", "Zn", "Zn", "Zn", "Zn", "Zn", "Zn", "Se", "Zn", "Zn", "Se", "Se", "Se", "Se", "Se", "Se", "Se", "Zn", "Zn", "Zn", "Zn", "Ir", "Ir", "Ir", "Ir", "Ir", "Ir", "Ir", "Ir", "Ir", "Ir", "Ir", "Ir", "Ir", "Ir", "Ir", "Ir", "Ir", "Ir", "Ir", "Ir", "Ir", "Ir", "Ir", "Ir", "Ir", "Ir", "Ir", "Ir", "Ir", "Ir", "Ir", "Ir", "Ir", "Ir", "Ir", "Ir", "Ir", "Ir", "Ir", "Ir", "Ir", "Ir", "Ir", "Ir", "Ir", "Ir", "Ir", "Ir", "Ir", "Ir", "Ir", "Ir", "Ir"], "cartesian_positions_angstrom": [[3.286, 4.2, -18.662], [5.054, 10.494, -18.658], [6.846, 5.458, -18.672], [0.605, 0.437, -18.64], [7.73, 2.956, -18.622], [4.166, 1.672, -18.667], [5.963, 7.97, -18.618], [2.377, 6.733, -18.602], [1.523, 9.246, -18.623], [6.369, 1.054, -17.325], [0.151, 7.358, -17.308], [1.969, 2.317, -17.301], [5.48, 3.561, -17.28], [4.621, 6.084, -17.259], [1.034, 4.826, -17.274], [7.34, 9.887, -17.228], [2.847, 11.138, -17.26], [3.749, 8.6, -17.236], [3.296, 4.174, -15.993], [5.09, 10.482, -15.995], [5.964, 7.986, -15.934], [7.674, 2.934, -15.949], [0.673, 0.494, -15.919], [2.382, 6.662, -15.886], [1.513, 9.227, -15.871], [6.806, 5.416, -15.891], [4.181, 1.689, -15.799], [1.084, 4.578, -14.576], [7.306, 10.025, -14.546], [3.251, 10.34, -14.279], [6.161, 1.865, -14.296], [2.286, 1.3, -14.134], [3.944, 5.651, -14.044], [1.478, 7.722, -13.957], [6.024, 6.88, -13.773], [0.176, 4.303, -12.167], [6.09, 3.019, -12.119], [7.877, 9.98, -12.04], [2.047, 2.752, -12.019], [4.029, 9.902, -11.963], [3.982, 4.267, -11.994], [5.991, 8.448, -11.853], [1.954, 8.705, -11.727], [5.989, 1.535, -10.1], [1.981, 1.377, -10.019], [0.064, 5.617, -10.071], [2.013, 7.08, -9.951], [7.918, 11.396, -10.038], [4.032, 11.391, -10.027], [6.041, 6.993, -9.93], [4.006, 5.647, -9.979], [1.99, 2.817, -8.021], [6.011, 2.838, -8.02], [6.025, 8.505, -7.997], [2.009, 8.54, -7.982], [8.007, 9.946, -8.039], [8.02, 4.242, -8.027], [4.031, 9.937, -8.028], [3.99, 4.228, -7.99], [6.011, 7.084, -6.011], [6.011, 1.417, -6.011], [2.004, 7.084, -6.011], [2.004, 1.417, -6.011], [0.0, 0.0, -6.011], [0.0, 5.667, -6.011], [4.007, 0.0, -6.011], [4.007, 5.667, -6.011], [0.0, 9.918, -4.007], [0.0, 4.25, -4.007], [4.007, 9.918, -4.007], [4.007, 4.25, -4.007], [2.004, 2.834, -4.007], [2.004, 8.501, -4.007], [6.011, 2.834, -4.007], [6.011, 8.501, -4.007], [2.004, 1.417, -2.004], [2.004, 7.084, -2.004], [6.011, 1.417, -2.004], [6.011, 7.084, -2.004], [4.007, 5.667, -2.004], [4.007, 0.0, -2.004], [0.0, 5.667, -2.004], [0.0, 0.0, -2.004], [4.007, 4.25, 0.0], [4.007, 9.918, 0.0], [0.0, 4.25, 0.0], [0.0, 9.918, 0.0], [6.011, 8.501, 0.0], [6.011, 2.834, 0.0], [2.004, 8.501, 0.0], [2.004, 2.834, 0.0], [6.011, 7.084, 2.004], [6.011, 1.417, 2.004], [2.004, 7.084, 2.004], [2.004, 1.417, 2.004], [0.0, 0.0, 2.004], [0.0, 5.667, 2.004], [4.007, 0.0, 2.004], [4.007, 5.667, 2.004], [0.0, 9.918, 4.007], [0.0, 4.25, 4.007], [4.007, 9.918, 4.007], [4.007, 4.25, 4.007], [2.004, 2.834, 4.007], [2.004, 8.501, 4.007], [6.011, 2.834, 4.007], [6.011, 8.501, 4.007], [2.004, 1.417, 6.011], [2.004, 7.084, 6.011], [6.011, 1.417, 6.011], [6.011, 7.084, 6.011], [4.007, 5.667, 6.011], [4.007, 0.0, 6.011], [0.0, 5.667, 6.011], [0.0, 0.0, 6.011], [0.016, 9.785, 7.92], [4.03, 9.935, 8.017], [4.023, 4.233, 8.021], [7.978, 4.33, 8.048], [1.951, 2.94, 7.97], [5.978, 8.439, 8.054], [2.087, 8.452, 8.069], [6.03, 2.81, 8.058], [7.946, 11.48, 9.578], [4.072, 0.341, 9.734], [1.89, 1.502, 9.967], [8.018, 5.768, 10.077], [4.029, 5.489, 10.154], [2.12, 7.027, 10.084], [5.953, 7.081, 10.098], [6.092, 1.533, 10.118], [0.205, 9.664, 11.744], [3.405, 10.581, 11.859], [4.163, 3.854, 12.063], [7.987, 4.488, 12.231], [6.134, 8.441, 12.221], [1.152, 1.309, 12.417], [2.692, 7.582, 12.447], [6.691, 1.905, 13.713], [5.929, 4.417, 13.728], [4.162, 9.409, 13.76], [2.4, 3.247, 13.738], [0.511, 8.259, 13.788], [7.682, 10.846, 13.784], [1.41, 5.704, 13.832], [3.261, 0.634, 13.812], [4.997, 6.919, 13.873], [7.235, 6.328, 15.113], [1.016, 1.347, 15.105], [2.758, 7.586, 15.131], [6.334, 8.866, 15.145], [5.476, 11.376, 15.156], [4.535, 2.55, 15.137], [3.693, 5.069, 15.148], [1.895, 10.124, 15.173], [0.108, 3.821, 15.222], [0.553, 8.236, 16.482], [5.9, 4.436, 16.486], [7.675, 10.764, 16.474], [4.108, 9.494, 16.512], [3.236, 0.676, 16.493], [6.777, 1.94, 16.526], [1.449, 5.714, 16.534], [2.336, 3.196, 16.504], [5.011, 6.961, 16.52], [2.779, 7.6, 17.879], [7.229, 6.344, 17.902], [3.687, 5.079, 17.902], [1.885, 10.122, 17.902], [6.35, 8.872, 17.881], [1.002, 1.297, 17.879], [5.447, 11.381, 17.896], [0.121, 3.818, 17.909], [4.565, 2.558, 17.912], [0.553, 8.23, 19.248], [5.011, 6.979, 19.232], [1.449, 5.711, 19.263], [7.68, 10.757, 19.237], [4.122, 9.497, 19.282], [6.797, 1.932, 19.262], [3.219, 0.676, 19.258], [5.907, 4.45, 19.258], [2.342, 3.19, 19.234], [6.335, 8.87, 20.607], [2.773, 7.595, 20.602], [7.238, 6.347, 20.595], [5.453, 11.389, 20.619], [1.888, 10.118, 20.607], [4.574, 2.551, 20.608], [1.007, 1.305, 20.613], [3.669, 5.074, 20.618], [0.122, 3.822, 20.633]]}}, {"contact_face": "(110)", "contact_strains_percent": [4.2, 4.2], "area_angstrom2": 45.4, "formula": "Ir42Se28Zn28", "electron_barrier_eV": 0.6, "hole_barrier_eV": 1.69, "interface_energy_J_per_m2": 1.63, "k_mesh": [4, 4, 1], "largest_force_eV_per_angstrom": 0.07, "relaxation_settled": true, "thickest_mixed_layer_angstrom": 0.0, "contact_atoms": 42, "contact_atoms_over_3.6_angstrom_from_the_semiconductors": 28, "structure_from_the_learned_potential": {"lattice_angstrom": [[4.007, 5.667, 0.0], [-4.007, 5.667, 0.0], [-0.02, 1.426, 41.914]], "species": ["Ir", "Ir", "Ir", "Ir", "Ir", "Ir", "Ir", "Ir", "Ir", "Ir", "Ir", "Ir", "Ir", "Zn", "Zn", "Se", "Se", "Se", "Se", "Zn", "Zn", "Zn", "Zn", "Se", "Se", "Se", "Se", "Zn", "Zn", "Se", "Se", "Zn", "Zn", "Se", "Se", "Zn", "Zn", "Se", "Se", "Zn", "Zn", "Se", "Se", "Zn", "Zn", "Se", "Se", "Zn", "Zn", "Se", "Se", "Zn", "Zn", "Se", "Se", "Zn", "Zn", "Zn", "Zn", "Se", "Se", "Zn", "Zn", "Se", "Se", "Se", "Se", "Zn", "Zn", "Ir", "Ir", "Ir", "Ir", "Ir", "Ir", "Ir", "Ir", "Ir", "Ir", "Ir", "Ir", "Ir", "Ir", "Ir", "Ir", "Ir", "Ir", "Ir", "Ir", "Ir", "Ir", "Ir", "Ir", "Ir", "Ir", "Ir", "Ir", "Ir"], "cartesian_positions_angstrom": [[-0.009, 5.841, -16.607], [-0.007, 11.505, -16.594], [-0.008, 3.03, -16.602], [-0.004, 8.691, -16.602], [-2.007, 4.434, -15.348], [-2.01, 7.317, -15.28], [1.995, 7.213, -15.275], [1.996, 4.433, -15.256], [-0.005, 2.966, -13.957], [-0.008, 8.631, -13.956], [0.01, 5.896, -13.944], [3.984, 5.904, -13.94], [-2.009, 4.439, -12.743], [-2.006, 7.172, -12.687], [1.998, 7.404, -12.662], [-0.324, 10.096, -12.024], [0.312, 4.43, -12.02], [-2.003, 7.132, -10.11], [2.004, 7.105, -10.104], [0.014, 11.453, -9.797], [-0.012, 5.785, -9.797], [2.003, 8.476, -8.038], [-2.004, 8.487, -8.034], [0.005, 9.882, -7.989], [-0.006, 4.215, -7.989], [-2.004, 7.084, -6.011], [2.004, 7.084, -6.011], [0.0, 0.0, -6.011], [0.0, 5.667, -6.011], [0.0, 9.918, -4.007], [0.0, 4.25, -4.007], [-2.004, 8.501, -4.007], [-2.004, 2.834, -4.007], [-2.004, 7.084, -2.004], [2.004, 7.084, -2.004], [0.0, 0.0, -2.004], [0.0, 5.667, -2.004], [0.0, 9.918, 0.0], [0.0, 4.25, 0.0], [-2.004, 8.501, 0.0], [-2.004, 2.834, 0.0], [-2.004, 7.084, 2.004], [2.004, 7.084, 2.004], [0.0, 0.0, 2.004], [0.0, 5.667, 2.004], [0.0, 9.918, 4.007], [0.0, 4.25, 4.007], [2.004, 2.834, 4.007], [-2.004, 2.834, 4.007], [-2.004, 7.084, 6.011], [2.004, 7.084, 6.011], [0.0, 0.0, 6.011], [0.0, 5.667, 6.011], [-0.001, 9.92, 8.04], [-0.001, 4.26, 8.043], [-2.006, 8.512, 7.982], [2.007, 8.511, 7.983], [-0.004, 5.679, 10.054], [-0.003, 11.327, 10.056], [-2.015, 7.067, 9.981], [2.008, 7.065, 9.983], [-2.015, 8.629, 11.793], [2.021, 8.626, 11.796], [0.002, 9.942, 12.112], [-0.0, 4.307, 12.12], [-1.712, 7.273, 14.02], [1.66, 7.272, 14.027], [-0.024, 10.255, 14.663], [-0.021, 4.35, 14.691], [-0.024, 1.618, 14.745], [-2.045, 3.078, 15.944], [1.993, 3.074, 15.948], [1.978, 5.808, 15.959], [-2.028, 5.81, 15.959], [-0.023, 7.277, 17.26], [-0.026, 10.056, 17.277], [-0.025, 4.495, 17.283], [-0.024, 1.613, 17.351], [-2.03, 5.872, 18.597], [1.982, 5.872, 18.608], [1.982, 8.68, 18.604], [1.977, 3.02, 18.606], [-0.027, 10.105, 19.942], [-0.028, 1.607, 19.958], [-0.022, 4.447, 19.943], [-0.023, 7.278, 19.947], [1.982, 5.86, 21.314], [1.981, 8.7, 21.302], [-2.032, 5.859, 21.269], [1.975, 3.02, 21.303], [-0.029, 7.275, 22.6], [-0.022, 10.117, 22.613], [-0.023, 1.609, 22.647], [-0.028, 4.437, 22.613], [1.981, 3.03, 23.972], [1.975, 5.859, 23.97], [1.976, 8.688, 23.972], [-2.026, 5.858, 23.959]]}, "structure_relaxed_in_r2scan": {"lattice_angstrom": [[4.007, 5.667, 0.0], [-4.007, 5.667, 0.0], [-0.016, 1.429, 41.867]], "species": ["Ir", "Ir", "Ir", "Ir", "Ir", "Ir", "Ir", "Ir", "Ir", "Ir", "Ir", "Ir", "Ir", "Zn", "Zn", "Se", "Se", "Se", "Se", "Zn", "Zn", "Zn", "Zn", "Se", "Se", "Se", "Se", "Zn", "Zn", "Se", "Se", "Zn", "Zn", "Se", "Se", "Zn", "Zn", "Se", "Se", "Zn", "Zn", "Se", "Se", "Zn", "Zn", "Se", "Se", "Zn", "Zn", "Se", "Se", "Zn", "Zn", "Se", "Se", "Zn", "Zn", "Zn", "Zn", "Se", "Se", "Zn", "Zn", "Se", "Se", "Se", "Se", "Zn", "Zn", "Ir", "Ir", "Ir", "Ir", "Ir", "Ir", "Ir", "Ir", "Ir", "Ir", "Ir", "Ir", "Ir", "Ir", "Ir", "Ir", "Ir", "Ir", "Ir", "Ir", "Ir", "Ir", "Ir", "Ir", "Ir", "Ir", "Ir", "Ir", "Ir"], "cartesian_positions_angstrom": [[0.002, 5.842, -16.598], [-0.018, 11.514, -16.59], [0.002, 3.019, -16.597], [-0.014, 8.671, -16.592], [-2.014, 4.438, -15.361], [-2.01, 7.294, -15.283], [1.994, 7.205, -15.271], [1.995, 4.423, -15.301], [0.001, 3.0, -13.958], [-0.006, 8.663, -13.955], [0.003, 5.835, -13.949], [4.006, 5.846, -13.948], [-2.01, 4.42, -12.785], [-2.002, 7.162, -12.709], [2.005, 7.384, -12.686], [-0.296, 10.092, -11.98], [0.28, 4.423, -11.976], [-2.005, 7.134, -10.093], [2.002, 7.105, -10.089], [0.012, 11.455, -9.793], [-0.015, 5.787, -9.792], [2.003, 8.474, -8.055], [-2.004, 8.486, -8.049], [0.005, 9.883, -7.974], [-0.006, 4.216, -7.973], [-2.004, 7.084, -6.011], [2.004, 7.084, -6.011], [0.0, 0.0, -6.011], [0.0, 5.667, -6.011], [0.0, 9.918, -4.007], [0.0, 4.25, -4.007], [-2.004, 8.501, -4.007], [-2.004, 2.834, -4.007], [-2.004, 7.084, -2.004], [2.004, 7.084, -2.004], [0.0, 0.0, -2.004], [0.0, 5.667, -2.004], [0.0, 9.918, 0.0], [0.0, 4.25, 0.0], [-2.004, 8.501, 0.0], [-2.004, 2.834, 0.0], [-2.004, 7.084, 2.004], [2.004, 7.084, 2.004], [0.0, 0.0, 2.004], [0.0, 5.667, 2.004], [0.0, 9.918, 4.007], [0.0, 4.25, 4.007], [2.004, 2.834, 4.007], [-2.004, 2.834, 4.007], [-2.004, 7.084, 6.011], [2.004, 7.084, 6.011], [0.0, 0.0, 6.011], [0.0, 5.667, 6.011], [-0.001, 9.933, 8.037], [-0.001, 4.272, 8.038], [-2.007, 8.52, 7.988], [2.005, 8.519, 7.989], [-0.003, 5.685, 10.073], [-0.001, 11.337, 10.075], [-2.012, 7.078, 9.972], [2.008, 7.075, 9.972], [-2.015, 8.641, 11.801], [2.017, 8.639, 11.801], [0.0, 9.96, 12.103], [-0.002, 4.32, 12.109], [-1.746, 7.278, 13.982], [1.692, 7.277, 13.987], [-0.027, 10.231, 14.695], [-0.027, 4.343, 14.72], [-0.025, 1.603, 14.798], [-2.037, 3.018, 15.961], [1.987, 3.02, 15.957], [1.98, 5.849, 15.97], [-2.036, 5.842, 15.971], [-0.022, 7.269, 17.31], [-0.023, 10.062, 17.289], [-0.022, 4.485, 17.29], [-0.019, 1.61, 17.372], [-2.02, 5.85, 18.599], [1.974, 5.858, 18.605], [1.97, 8.678, 18.614], [1.992, 3.03, 18.609], [-0.021, 10.109, 19.937], [-0.018, 1.607, 19.969], [-0.02, 4.436, 19.938], [-0.024, 7.269, 19.959], [1.979, 5.854, 21.294], [1.977, 8.699, 21.298], [-2.024, 5.859, 21.26], [1.98, 3.012, 21.293], [-0.02, 7.273, 22.583], [-0.02, 10.114, 22.585], [-0.026, 1.602, 22.616], [-0.02, 4.431, 22.583], [1.979, 3.021, 23.935], [1.987, 5.855, 23.922], [1.98, 8.692, 23.94], [-2.029, 5.853, 23.91]]}}, {"contact_face": "(111)", "contact_strains_percent": [1.6, -4.7], "area_angstrom2": 68.1, "formula": "Ir63Se42Zn42", "electron_barrier_eV": 0.74, "hole_barrier_eV": 1.55, "interface_energy_J_per_m2": 1.74, "k_mesh": [4, 4, 1], "largest_force_eV_per_angstrom": 0.062, "relaxation_settled": true, "thickest_mixed_layer_angstrom": 0.1, "contact_atoms": 63, "contact_atoms_over_3.6_angstrom_from_the_semiconductors": 35, "structure_from_the_learned_potential": {"lattice_angstrom": [[4.007, 5.667, 0.0], [-8.015, 5.667, 0.0], [0.366, -2.805, 41.462]], "species": ["Ir", "Ir", "Ir", "Ir", "Ir", "Ir", "Ir", "Ir", "Ir", "Ir", "Ir", "Ir", "Ir", "Ir", "Ir", "Ir", "Ir", "Ir", "Ir", "Zn", "Ir", "Zn", "Se", "Se", "Se", "Zn", "Se", "Se", "Se", "Zn", "Zn", "Zn", "Se", "Se", "Se", "Zn", "Zn", "Zn", "Zn", "Zn", "Zn", "Se", "Se", "Se", "Se", "Se", "Se", "Zn", "Zn", "Zn", "Se", "Se", "Se", "Zn", "Zn", "Zn", "Se", "Se", "Se", "Zn", "Zn", "Zn", "Se", "Se", "Se", "Zn", "Zn", "Zn", "Se", "Se", "Se", "Zn", "Zn", "Zn", "Se", "Se", "Se", "Zn", "Zn", "Zn", "Se", "Se", "Se", "Zn", "Zn", "Zn", "Se", "Se", "Se", "Zn", "Zn", "Zn", "Zn", "Zn", "Zn", "Se", "Se", "Se", "Se", "Zn", "Zn", "Se", "Se", "Zn", "Ir", "Ir", "Ir", "Ir", "Ir", "Ir", "Ir", "Ir", "Ir", "Ir", "Ir", "Ir", "Ir", "Ir", "Ir", "Ir", "Ir", "Ir", "Ir", "Ir", "Ir", "Ir", "Ir", "Ir", "Ir", "Ir", "Ir", "Ir", "Ir", "Ir", "Ir", "Ir", "Ir", "Ir", "Ir", "Ir", "Ir", "Ir", "Ir", "Ir", "Ir", "Ir", "Ir"], "cartesian_positions_angstrom": [[-1.613, 2.512, -18.389], [0.198, 6.639, -18.333], [2.802, 5.594, -18.351], [0.633, 4.072, -18.335], [-4.154, 3.555, -18.331], [-1.984, 5.098, -18.33], [-7.056, 7.146, -18.323], [-4.51, 6.114, -18.304], [-2.364, 7.658, -18.297], [-2.677, 10.23, -18.33], [-4.862, 8.692, -18.303], [-0.943, 3.856, -16.219], [-3.133, 2.422, -16.15], [1.23, 5.467, -16.13], [-0.578, 1.289, -16.14], [-1.646, 9.081, -16.141], [-6.117, 5.918, -16.134], [1.544, 2.911, -16.095], [-1.31, 6.402, -16.024], [-4.246, 10.07, -15.961], [-3.889, 7.507, -15.905], [-3.503, 4.93, -15.918], [-2.153, 7.727, -14.212], [-5.651, 7.303, -14.183], [1.91, 6.996, -14.159], [-0.24, 4.997, -14.087], [-3.97, 4.396, -12.194], [-4.001, 10.109, -12.171], [-0.02, 4.127, -11.922], [-2.152, 2.886, -11.865], [-5.843, 8.648, -11.806], [-1.99, 8.872, -11.724], [-2.009, 7.12, -10.041], [-5.991, 7.058, -10.006], [1.985, 7.045, -9.994], [-3.977, 5.629, -10.093], [-4.007, 11.306, -10.064], [-0.033, 5.69, -9.983], [-5.994, 8.498, -8.006], [-1.996, 8.507, -8.001], [-2.022, 2.834, -8.0], [-4.004, 4.268, -8.034], [-4.002, 9.927, -8.026], [-0.007, 4.237, -8.014], [-2.004, 7.084, -6.011], [-6.011, 7.084, -6.011], [-2.004, 1.417, -6.011], [-4.007, 5.667, -6.011], [-8.014, 5.667, -6.011], [0.0, 5.667, -6.011], [-4.007, 4.25, -4.007], [-4.007, 9.918, -4.007], [0.0, 4.25, -4.007], [-2.004, 8.501, -4.007], [-6.011, 8.501, -4.007], [-2.004, 2.834, -4.007], [-2.004, 7.084, -2.004], [-6.011, 7.084, -2.004], [-2.004, 1.417, -2.004], [-4.007, 5.667, -2.004], [-8.014, 5.667, -2.004], [0.0, 5.667, -2.004], [-4.007, 4.25, 0.0], [-4.007, 9.918, 0.0], [0.0, 4.25, 0.0], [-2.004, 8.501, 0.0], [-6.011, 8.501, 0.0], [-2.004, 2.834, 0.0], [-2.004, 7.084, 2.004], [-6.011, 7.084, 2.004], [-2.004, 1.417, 2.004], [-4.007, 5.667, 2.004], [-8.014, 5.667, 2.004], [0.0, 5.667, 2.004], [-4.007, 4.25, 4.007], [-4.007, 9.918, 4.007], [0.0, 4.25, 4.007], [-2.004, 8.501, 4.007], [-6.011, 8.501, 4.007], [-2.004, 2.834, 4.007], [-2.004, 7.084, 6.011], [-6.011, 7.084, 6.011], [-2.004, 1.417, 6.011], [-4.007, 5.667, 6.011], [-8.014, 5.667, 6.011], [0.0, 5.667, 6.011], [-4.024, 9.85, 7.986], [0.004, 4.251, 7.997], [-3.994, 4.273, 8.049], [-1.989, 2.864, 7.992], [-6.042, 8.457, 8.042], [-1.989, 8.463, 8.044], [-0.141, 5.86, 9.826], [-3.832, 5.871, 9.88], [-4.02, 11.244, 9.94], [2.021, 7.01, 9.952], [-6.037, 6.988, 10.069], [-1.985, 7.34, 10.166], [-0.23, 4.356, 11.733], [1.415, 2.502, 12.1], [-1.638, 2.263, 12.126], [-4.253, 9.79, 12.201], [-3.734, 4.607, 12.29], [-0.83, 7.506, 14.002], [-0.421, 4.986, 14.136], [-3.012, 6.021, 14.202], [-2.648, 3.393, 14.19], [-3.726, 11.175, 14.201], [-3.335, 8.552, 14.217], [-5.211, 4.417, 14.224], [2.138, 3.929, 14.206], [1.753, 6.493, 14.259], [-0.077, 2.382, 14.241], [-5.569, 7.0, 14.267], [-2.35, 7.39, 16.403], [0.159, 6.368, 16.407], [-1.984, 4.83, 16.387], [-2.717, 9.954, 16.418], [-1.682, 2.247, 16.419], [0.56, 3.79, 16.409], [-4.202, 3.258, 16.426], [-7.11, 6.868, 16.44], [-4.905, 8.418, 16.443], [-4.531, 5.839, 16.429], [2.73, 5.331, 16.465], [-3.925, 7.235, 18.648], [-4.301, 9.806, 18.664], [1.17, 5.175, 18.663], [-1.376, 6.208, 18.648], [-6.113, 5.69, 18.63], [-0.642, 1.053, 18.646], [0.798, 7.753, 18.664], [-1.744, 8.793, 18.652], [1.524, 2.601, 18.659], [-1.026, 3.634, 18.646], [-3.55, 4.66, 18.638], [-3.299, 8.625, 20.904], [-3.665, 11.203, 20.91], [1.794, 6.568, 20.902], [-0.762, 7.6, 20.881], [-5.483, 7.079, 20.906], [-0.033, 2.451, 20.882], [-2.588, 3.472, 20.931], [-5.127, 4.507, 20.875], [2.147, 3.992, 20.876], [-0.402, 5.022, 20.919], [-2.952, 6.037, 20.89]]}, "structure_relaxed_in_r2scan": {"lattice_angstrom": [[4.007, 5.667, 0.0], [-8.015, 5.667, 0.0], [0.379, -2.798, 41.43]], "species": ["Ir", "Ir", "Ir", "Ir", "Ir", "Ir", "Ir", "Ir", "Ir", "Ir", "Ir", "Ir", "Ir", "Ir", "Ir", "Ir", "Ir", "Ir", "Ir", "Zn", "Ir", "Zn", "Se", "Se", "Se", "Zn", "Se", "Se", "Se", "Zn", "Zn", "Zn", "Se", "Se", "Se", "Zn", "Zn", "Zn", "Zn", "Zn", "Zn", "Se", "Se", "Se", "Se", "Se", "Se", "Zn", "Zn", "Zn", "Se", "Se", "Se", "Zn", "Zn", "Zn", "Se", "Se", "Se", "Zn", "Zn", "Zn", "Se", "Se", "Se", "Zn", "Zn", "Zn", "Se", "Se", "Se", "Zn", "Zn", "Zn", "Se", "Se", "Se", "Zn", "Zn", "Zn", "Se", "Se", "Se", "Zn", "Zn", "Zn", "Se", "Se", "Se", "Zn", "Zn", "Zn", "Zn", "Zn", "Zn", "Se", "Se", "Se", "Se", "Zn", "Zn", "Se", "Se", "Zn", "Ir", "Ir", "Ir", "Ir", "Ir", "Ir", "Ir", "Ir", "Ir", "Ir", "Ir", "Ir", "Ir", "Ir", "Ir", "Ir", "Ir", "Ir", "Ir", "Ir", "Ir", "Ir", "Ir", "Ir", "Ir", "Ir", "Ir", "Ir", "Ir", "Ir", "Ir", "Ir", "Ir", "Ir", "Ir", "Ir", "Ir", "Ir", "Ir", "Ir", "Ir", "Ir", "Ir"], "cartesian_positions_angstrom": [[-1.604, 2.503, -18.362], [0.211, 6.632, -18.331], [2.789, 5.583, -18.333], [0.621, 4.062, -18.316], [-4.143, 3.54, -18.329], [-1.969, 5.082, -18.314], [-7.052, 7.143, -18.318], [-4.499, 6.095, -18.313], [-2.348, 7.647, -18.28], [-2.673, 10.226, -18.304], [-4.853, 8.676, -18.318], [-0.918, 3.843, -16.179], [-3.13, 2.405, -16.157], [1.222, 5.46, -16.112], [-0.57, 1.275, -16.126], [-1.64, 9.065, -16.12], [-6.098, 5.928, -16.145], [1.539, 2.885, -16.1], [-1.324, 6.415, -16.04], [-4.242, 10.058, -15.951], [-3.855, 7.511, -15.872], [-3.508, 4.929, -15.902], [-2.104, 7.725, -14.165], [-5.665, 7.312, -14.181], [1.918, 7.011, -14.18], [-0.278, 4.998, -14.067], [-3.972, 4.413, -12.195], [-4.005, 10.126, -12.183], [-0.027, 4.136, -11.893], [-2.165, 2.912, -11.835], [-5.842, 8.661, -11.817], [-1.998, 8.876, -11.749], [-2.012, 7.134, -10.038], [-5.988, 7.065, -10.01], [1.982, 7.047, -9.985], [-3.974, 5.63, -10.1], [-4.005, 11.308, -10.081], [-0.044, 5.699, -9.974], [-5.995, 8.5, -8.013], [-2.001, 8.513, -8.002], [-2.022, 2.839, -7.999], [-4.004, 4.272, -8.033], [-4.004, 9.936, -8.028], [-0.006, 4.24, -8.007], [-2.004, 7.084, -6.011], [-6.011, 7.084, -6.011], [-2.004, 1.417, -6.011], [-4.007, 5.667, -6.011], [-8.014, 5.667, -6.011], [0.0, 5.667, -6.011], [-4.007, 4.25, -4.007], [-4.007, 9.918, -4.007], [0.0, 4.25, -4.007], [-2.004, 8.501, -4.007], [-6.011, 8.501, -4.007], [-2.004, 2.834, -4.007], [-2.004, 7.084, -2.004], [-6.011, 7.084, -2.004], [-2.004, 1.417, -2.004], [-4.007, 5.667, -2.004], [-8.014, 5.667, -2.004], [0.0, 5.667, -2.004], [-4.007, 4.25, 0.0], [-4.007, 9.918, 0.0], [0.0, 4.25, 0.0], [-2.004, 8.501, 0.0], [-6.011, 8.501, 0.0], [-2.004, 2.834, 0.0], [-2.004, 7.084, 2.004], [-6.011, 7.084, 2.004], [-2.004, 1.417, 2.004], [-4.007, 5.667, 2.004], [-8.014, 5.667, 2.004], [0.0, 5.667, 2.004], [-4.007, 4.25, 4.007], [-4.007, 9.918, 4.007], [0.0, 4.25, 4.007], [-2.004, 8.501, 4.007], [-6.011, 8.501, 4.007], [-2.004, 2.834, 4.007], [-2.004, 7.084, 6.011], [-6.011, 7.084, 6.011], [-2.004, 1.417, 6.011], [-4.007, 5.667, 6.011], [-8.014, 5.667, 6.011], [0.0, 5.667, 6.011], [-4.02, 9.848, 7.982], [0.001, 4.255, 7.988], [-3.989, 4.28, 8.049], [-1.988, 2.862, 8.0], [-6.048, 8.464, 8.05], [-1.978, 8.463, 8.052], [-0.161, 5.847, 9.851], [-3.835, 5.891, 9.885], [-4.028, 11.246, 9.947], [2.004, 6.999, 9.929], [-6.039, 6.995, 10.057], [-1.987, 7.355, 10.172], [-0.234, 4.311, 11.71], [1.465, 2.516, 12.12], [-1.693, 2.266, 12.11], [-4.236, 9.81, 12.219], [-3.741, 4.629, 12.304], [-0.827, 7.511, 13.954], [-0.434, 4.978, 14.136], [-3.009, 6.014, 14.212], [-2.652, 3.401, 14.21], [-3.712, 11.188, 14.188], [-3.333, 8.564, 14.222], [-5.201, 4.431, 14.234], [2.13, 3.948, 14.236], [1.738, 6.508, 14.255], [-0.108, 2.387, 14.247], [-5.543, 7.007, 14.26], [-2.351, 7.388, 16.384], [0.16, 6.368, 16.405], [-2.01, 4.824, 16.398], [-2.739, 9.954, 16.401], [-1.674, 2.243, 16.416], [0.542, 3.786, 16.404], [-4.203, 3.259, 16.463], [-7.105, 6.866, 16.424], [-4.929, 8.419, 16.444], [-4.547, 5.848, 16.449], [2.718, 5.334, 16.444], [-3.924, 7.236, 18.654], [-4.304, 9.801, 18.666], [1.171, 5.179, 18.661], [-1.377, 6.214, 18.642], [-6.118, 5.688, 18.632], [-0.643, 1.05, 18.642], [0.805, 7.753, 18.674], [-1.745, 8.795, 18.65], [1.523, 2.603, 18.67], [-1.02, 3.638, 18.642], [-3.544, 4.661, 18.649], [-3.293, 8.622, 20.893], [-3.661, 11.204, 20.894], [1.804, 6.568, 20.888], [-0.753, 7.599, 20.873], [-5.473, 7.076, 20.886], [-0.025, 2.444, 20.869], [-2.576, 3.47, 20.91], [-5.121, 4.501, 20.851], [2.155, 3.989, 20.862], [-0.395, 5.022, 20.888], [-2.938, 6.033, 20.888]]}}], "notes_on_the_results": {"notes": ["the search could add or remove atoms at the chemical potentials given, as if from a reservoir, and the interface energy includes what that gained; had the two crystals been their only source, with pure elements left over, the same cells would give 1.79 J/m², or less if those elements reacted in turn", "the calculated gap is 0.2 to 0.4 eV narrower than the measured one"]}, "run_times": ["structure search with the learned potential PET-MAD, 8 runs (96 to 192 atoms): 427 to 880 s each on 16 vCPUs (AMD EPYC, Intel Xeon).", "r²SCAN relaxation in our DFT code, 3 runs (96 to 147 atoms): 193 to 350 s each on 16 vCPUs (AMD EPYC, Intel Xeon).", "r²SCAN single point in our DFT code (96 atoms): 1,221 s on 16 vCPUs (Intel Xeon).", "r²SCAN relaxation in our DFT code (192 atoms): 325 s on 60 vCPUs (AMD EPYC).", "r²SCAN single point in our DFT code, 2 runs (147 to 192 atoms): 213 to 294 s each on 60 vCPUs (AMD EPYC).", "r²SCAN single point in our DFT code (98 atoms): 157 s on 16 vCPUs (AMD EPYC)."]}